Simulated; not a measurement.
{"step": "CH2CHCHCH* + O* → CH2CHCCH* + OH*", "face": "Ru(10-15)", "about": "Part of a network of reactions for the thermal atomic layer deposition of Ru on itself. The slab was cut from the crystal at rev-vdW-DF2's lattice (a = 2.711, c = 4.276 Å), and is 7.2 Å thick, with its lowest 50% of atoms held. It has narrow (0001) terraces, between steps of both close-packed sorts. In rev-vdW-DF2's tests of this slab with Cl, CO and an adatom, a finer k-mesh than the energies' moved an energy of adsorption by up to 0.01 eV (0.6%), a wider cell (where the site was the same) by 0.01 eV (0.6%), and more held layers by 0.13 eV (7.0%), where the percentages are of those energies' mean size.", "method": "Plane-wave PAW DFT in our DFT code. rev-vdW-DF2 made the structures and vibrations, from starts that learned potentials proposed, and r²SCAN+rVV10, optB88-vdW and RPBE are single points on those structures. optB88-vdW is close kin to rev-vdW-DF2, so their agreement shows little, and RPBE has no dispersion, so it binds large fragments too weakly. A star marks what is adsorbed. Each fragment is alone in its cell on a clean face, where a film that grows is crowded and rough. Energies are electronic, with no zero-point energy unless they say so. The slab is Ru80, with its lowest 40 atoms held, in a cell of 1.35 nm² by 22.5 Å, with a dipole correction. Its k-mesh is 2×2 shifted for structures and 3×3 for energies, which are extrapolated from a Gaussian smearing of 0.2 eV. Each energy had a search for lower electronic states. rev-vdW-DF2's also tested for a magnet, and the other methods have spin only where it found one. Wavenumbers are with the slab held still, so by the reduced mass the stretch of a bond to one of its atoms is too low, by up to about half where that atom is much the lighter. Reactants and products are each at their lowest found, and apart, from runs that aren't among those timed here. Atoms count as bonded within 1.22 times the sum of their covalent radii plus 0.1 Å, and hollows of different stacking aren't told apart.", "search": "The learned potential PET-MAD began 18 scans and 40 guesses with the bonds half made, and refined the lowest, which it also tried at 24 other places. Another learned potential climbed from 32 copies of the lowest tops. DFT tried 3 of the lowest paths, and a lower one may exist. Moves between sites and conformers are taken to be faster than the step. One calculator jumped between all these structures, which is the likely cause of any warning on its trajectory's energy.", "known_errors": ["Against 15 barriers of small molecules on Ru, Rh, Ir and NiAl, derived from measurements (three are those of functionals that match molecular beams, one of them RPBE), the mean absolute error was 0.41 eV (46% of the mean size) in rev-vdW-DF2, 0.50 (55%) in r²SCAN+rVV10, 0.35 (39%) in optB88-vdW and 0.16 (18%) in RPBE. On average rev-vdW-DF2 put the 7 from the gas 0.56 eV (77%) too low, the 5 splittings on the surface 0.29 eV (31%) too low and the 3 recombinations 0.28 eV (22%) too high. In rev-vdW-DF2, 29 differences between them of over 0.2 eV (0.87 on average) were 58% off, and 86% had the right sign. So rev-vdW-DF2 missed our pass mark (0.2 eV and 25%, with differences under 50% off and 85% right in sign). RPBE met it. Trends between faces are barely tested. No measured case had a halogen, a precursor or a large ligand, or was on Mo or a silicide.", "A random 162 steps were searched again on PET-MAD alone, about three times as hard and from another seed. In rev-vdW-DF2 its top was over 0.1 eV lower (about 14% of a typical barrier) in 24, and that much higher in 11. Only 10 of the lower ones were converged saddles that lead to the products, and those were at most 0.5 eV lower.", "As a test of the program alone, VASP made r²SCAN+rVV10 single points on the same structures for 1099 steps of smaller fragments without spin. Its barriers differed from our DFT code's by a mean 0.004 eV (0.6% of their mean size), and by at most 0.03."], "outcome": "The top is a saddle that was converged on DFT's forces, with a negative curvature along its mode. DFT relaxations from its two sides gave the structures before and after it. Those could stop at 0.05 eV/Å, so either may be a shelf and no true minimum.", "top_above_the_reactants_eV": {"rev-vdW-DF2": 1.55, "r²SCAN+rVV10": 1.71, "optB88-vdW": 1.53, "RPBE": 1.71, "range": "0.18 eV, 11% of their mean size (0.18 eV without RPBE)"}, "reaction_energy_eV": {"rev-vdW-DF2": -0.05, "r²SCAN+rVV10": -0.02, "optB88-vdW": -0.11, "RPBE": -0.1, "range": "0.09 eV, of values near zero (0.09 eV without RPBE)", "signs": "too near zero to tell"}, "rates": {"about": "By transition-state theory, at kT/h over the highest in free energy of the top and the two sides, with no tunnelling, diffusion or count of equivalent paths. Where two fragments meet, a constant is per site, and is to be multiplied by both coverages. The adsorbate's atoms vibrate harmonically on a rigid slab, with imaginary modes and those under 50 cm⁻¹ raised to that, which understates the entropy of what is loosely bound.", "°C": [200, 300, 400], "forward": {"rev-vdW-DF2_zero_point_change_to_the_top_eV": -0.12, "rev-vdW-DF2_prefactor_over_the_top_at_300_°C_per_s": "7.6e+12", "log10_rate_constant_per_s": {"rev-vdW-DF2": [-2.4, 0.3, 2.2], "r²SCAN+rVV10": [-4.1, -1.1, 1.1], "optB88-vdW": [-2.1, 0.5, 2.4], "RPBE": [-4.1, -1.1, 1.0], "range": [2.0, 1.6, 1.4], "range_without_RPBE": [2.0, 1.6, 1.3]}}, "backward": {"rev-vdW-DF2_zero_point_change_to_the_top_eV": -0.16, "rev-vdW-DF2_prefactor_over_the_top_at_300_°C_per_s": "2.4e+12", "log10_rate_constant_per_s": {"rev-vdW-DF2": [-3.0, -0.3, 1.6], "r²SCAN+rVV10": [-4.3, -1.4, 0.7], "optB88-vdW": [-3.4, -0.6, 1.3], "RPBE": [-5.2, -2.1, 0.0], "range": [2.2, 1.8, 1.6], "range_without_RPBE": [1.3, 1.1, 0.9]}}}, "in_rev-vdW-DF2": {"apart": {"CH2CHCHCH*": "C to 3 Ru; H to 1 Ru; C to 2 Ru (×2); C to 1 Ru", "O*": "O to 2 Ru", "CH2CHCCH*": "C to 2 Ru (×2); C to 1 Ru (×2)", "OH*": "O to 2 Ru"}, "along_the_path": {"before": {"eV_against_the_top_on_the_structures_mesh": -0.6, "parting_C3–H4_Å": 1.12, "forming_H4–O10_Å": 2.2, "bonded": "C to 2 Ru (×3); C to 1 Ru; O to 3 Ru"}, "top": {"eV_against_the_top_on_the_structures_mesh": 0.0, "parting_C3–H4_Å": 1.34, "forming_H4–O10_Å": 1.31, "bonded": "C to 2 Ru (×2); C to 1 Ru (×2); O to 3 Ru"}, "after": {"eV_against_the_top_on_the_structures_mesh": -1.23, "parting_C3–H4_Å": 4.16, "forming_H4–O10_Å": 0.97, "bonded": "C to 2 Ru (×2); C to 1 Ru (×2); O to 3 Ru"}}, "at_the_top": {"bonds_to_the_slab_Å": {"C1–Ru(s)": [2.08, 2.14], "C3–Ru(s)": [2.22, 2.24], "C5–Ru(s)": [2.12], "C7–Ru(s)": [2.22], "O10–Ru(s)": [2.07, 2.1, 2.32]}, "own_bonds_Å": {"C1–C3": 1.47, "C3–H4": 1.34, "C3–C5": 1.46, "C5–C7": 1.46}, "bader_charge_e": -1.39, "bader_charges_e": {"C1": -0.33, "C3": -0.37, "C5": -0.12, "C7": -0.19, "O10": -0.93}, "work_function_eV": {"clean": 4.87, "with_it": 4.66}, "d_band_centre_of_the_bonded_atoms_when_clean_eV": -1.43, "largest_move_of_a_slab_atom_Å": 0.12, "wavenumbers_cm-1": "1380i 99 185 238 262 335 348 390 428 429 478 540 557 592 651 742 849 902 941 1039 1066 1098 1139 1171 1305 1366 2886 2923 2988 3011", "structure_Å": "C1 0.00 0.00 0.61; H2 -0.34 -0.62 1.46; C3 -0.21 1.46 0.66; H4 -1.51 1.74 0.81; C5 0.51 2.34 1.59; H6 1.05 1.88 2.43; C7 0.35 3.79 1.58; H8 -0.65 4.15 1.30; H9 0.77 4.30 2.46; O10 -2.81 1.75 0.84; Ru(s) -0.37 -0.72 -1.37; Ru(s) 1.89 -0.48 -0.13; Ru(s) -0.65 1.97 -1.45; Ru(s) 1.73 2.24 -0.13; Ru(s) 1.35 4.87 -0.08; Ru(s) -3.01 3.07 -0.74; Ru(s) -2.76 0.39 -0.76; Ru(s) -4.96 1.51 0.00"}}, "run_times": ["a search for a fragment's poses with the learned potential PET-MAD (89 atoms): 494 s on 16 vCPUs (AMD EPYC).", "a search for a step's saddles with the learned potential PET-MAD (90 atoms): 1,553 s on 16 vCPUs (AMD EPYC).", "rev-vdW-DF2 search for a saddle and its ends in our DFT code, with the learned potential PET-MAD choosing the steps (90 atoms): 1,102 s on 16 vCPUs (AMD EPYC).", "rev-vdW-DF2 relaxation of a slab in our DFT code (80 atoms): 45 s on 16 vCPUs (AMD EPYC).", "rev-vdW-DF2 single point on a slab in our DFT code, with a search for lower electronic states, 3 runs (80 to 90 atoms): 29 to 728 s each on 16 vCPUs (AMD EPYC, Intel Xeon).", "r²SCAN+rVV10 single point on a slab in our DFT code, with a search for lower electronic states, 2 runs (80 to 90 atoms): 156 to 375 s each on 16 vCPUs (AMD EPYC).", "optB88-vdW single point on a slab in our DFT code, with a search for lower electronic states, 2 runs (80 to 90 atoms): 54 to 71 s each on 16 vCPUs (AMD EPYC).", "RPBE single point on a slab in our DFT code, with a search for lower electronic states, 2 runs (80 to 90 atoms): 37 to 83 s each on 16 vCPUs (AMD EPYC, Intel Xeon).", "searches for saddles and their ends with a learned potential, and not DFT (90 atoms): 19 s on one shared H100.", "rev-vdW-DF2 force constants of an adsorbate by finite differences in our DFT code, 2 runs (90 atoms): 665 to 3,617 s each on 16 vCPUs (AMD EPYC, Intel Xeon)."]}